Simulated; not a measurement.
{"formula": "Ti2MnRh2CuAl2", "space_group": "P-4m2", "property": "electric field gradients and quadrupole couplings", "method": {"name": "r²SCAN", "program": "dft", "known_error": "In our tests on 74 crystals, 83 quadrupole couplings of various elements lay typically 10% from the measured ones, and within 25% four times in five, though small ones can be far off."}, "notes": ["The gradients are for atoms at rest. Vzz is the tensor's principal value of largest size. A coupling is the size of eQVzz/h, for the isotope's tabulated quadrupole moment Q (Stone, IAEA, INDC(NDS)-0833, 2021). A site's number counts its element's sites in the structure's order."], "caution": "Some of these results are doubtful; see the notes after them.", "structure": {"cell": {"a": 4.218, "c": 6.058}, "sites": [["Ti", "2g", 0, 0.5, 0.2383], ["Mn", "1a", 0, 0, 0], ["Rh", "1b", 0.5, 0.5, 0], ["Rh", "1d", 0, 0, 0.5], ["Cu", "1c", 0.5, 0.5, 0.5], ["Al", "2g", 0, 0.5, 0.7526]], "relaxed_in": "r²SCAN", "starting_structure": "a calculated one from the Open Quantum Materials Database"}, "values": {"sites": {"Ti": {"Vzz_1e21_V_per_m2": -1.33, "asymmetry": 0.97, "isotope": "49Ti", "quadrupole_coupling_size_MHz": 7.97, "highest_NQR_line_MHz": 1.54}, "Mn": {"Vzz_1e21_V_per_m2": -1.61, "asymmetry": 0.0, "isotope": "55Mn", "quadrupole_coupling_size_MHz": 12.8, "highest_NQR_line_MHz": 3.85}, "Rh1": {"Vzz_1e21_V_per_m2": 4.47, "asymmetry": 0.0}, "Rh2": {"Vzz_1e21_V_per_m2": -5.14, "asymmetry": 0.0}, "Cu": {"Vzz_1e21_V_per_m2": 0.05, "asymmetry": 0.0, "Vzz_axis": "along c", "isotope": "63Cu", "quadrupole_coupling_size_MHz": 0.254, "highest_NQR_line_MHz": 0.127}, "Al": {"Vzz_1e21_V_per_m2": -0.77, "asymmetry": 0.59, "isotope": "27Al", "quadrupole_coupling_size_MHz": 2.71, "highest_NQR_line_MHz": 0.769}}}, "ground_state": {"method": "r²SCAN", "program": "dft", "energy_above_hull_meV_per_atom": 0, "magnetic_order": "none"}, "notes_on_the_results": {"notes": ["At Cu, a coarser mesh of k-points changes the gradient by 56%.", "By Löwdin's projections, Cu's d orbitals hold 9.69 electrons, and dxy + dx²−y² − (dxz + dyz)/2 − dz² is −0.01, with z along the axis of Vzz. These counts move charge from anions to cations, so they compare only between sites with like neighbours, and to about 0.03 electron. A positive imbalance makes Vzz more positive, but uneven p orbitals, which aren't counted, often outweigh it.", "At Ti, Mn, Rh1, Rh2 and Al, a coarser mesh of k-points may change the gradient by up to a quarter, or by 0.04 × 10²¹ V/m² where it is small.", "Where the asymmetry is near 1, Vzz's sign and axis say little."]}, "run_times": {"this_property": ["r²SCAN single point with electric field gradients (8 atoms, 3,528 k-points): 24 s on 16 vCPUs (AMD EPYC).", "r²SCAN single point with electric field gradients (8 atoms, 1,694 k-points): 61 s on 4 vCPUs (AMD EPYC).", "r²SCAN single point (8 atoms, 810 k-points): 33 s on 4 vCPUs (AMD EPYC).", "Together these used 13 vCPU-minutes."]}}